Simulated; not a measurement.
{"material": "Pnma CaZrO₃(001) on Im-3m Nb(110)", "what": "A dielectric film's permittivity, and the inverse capacitance of its ideal interface, calculated in r²SCAN+rVV10", "check_against_measurements": "The interface capacitance from this method failed its check against measurements, so it is only an ideal, abrupt interface's and shouldn't be taken for a real device's. On six measured capacitors it did worse than guessing, being about 60 m²/F too low for two of amorphous Al₂O₃, for which sapphire stood in, and from 7 too low to 9 too high for the others. The permittivities were far better than guessing, but also missed the bars that were set beforehand: the static one through a few crystals with soft modes, and the electronic one narrowly.", "cell": {"method": "Both lattices are from r²SCAN+rVV10 in VASP, and the electrode is strained to fit the film. This is the pair's smallest fit, whose faces needn't be those that would grow. The learned potential PET-MAD, with D3's dispersion, relaxed 32 placings and chose the endings and how the two lie. r²SCAN+rVV10 in our DFT code then relaxed the stack to 0.01 eV/Å, within any symmetry that it nearly had, and with the electrode's last 3 Å held where that potential left it. The DFT runs have no spin. It wasn't searched for unstable modes, and nothing tests whether the two would react.", "film": {"bulk_lattice_lengths_A": [5.766, 7.999, 5.572], "atoms": 90, "thickness_between_outer_atoms_A": 24.3, "plane_at_the_interface_before_relaxing": "3 O"}, "electrode": {"bulk_lattice_lengths_A": [3.294, 3.294, 3.294], "atoms": 30, "thickness_between_outer_atoms_A": 9.3, "plane_at_the_interface_before_relaxing": "6 Nb", "strain_in_the_plane": "+1.1% and −0.9%"}, "shortest_distance_across": "2.18 Å, from the electrode's Nb to the film's O"}, "definitions": "The permittivity is along the film's normal. For a film of thickness t, 1/C per area is t/(ε ε₀) plus this one interface's inverse capacitance, and a capacitor's other interface adds its own. t counts from where the film would begin if all its atoms had the density of its middle, and each Å by which that plane is moved into the film adds 11.29/ε m²/F. A negative value only means that the film acts thinner than t. The added oxide thickness is the same quantity in Å of SiO₂. The electrode's imperfect screening is included. A small part of that, the Fermi level's rise within its bands, was worked out from its levels outside the program. Here t counts from 1.26 Å above the electrode's highest atom. Our DFT code's own output counts t from the input's dielectric_boundary, midway between the two sides, and lacks that small part, so it prints another value.", "with_relaxed_ions": {"method": "r²SCAN+rVV10, on 5×3 k-points with 0.15 eV of Gaussian smearing. A charged sheet over the film draws in 3×10¹² holes per cm², and the values come from a straight line through the potential's change in the film. The ions relax in its field, at 0 K, with the film free along its normal and in shear but clamped in its plane. Constant forces cancel those that the first relaxation left. Electrons were tried first, with frozen ions, and gave no value.", "program": "Our DFT code (PAW, 500 eV)", "known_error": "The permittivity was a median of 4% from measurements at room temperature, on 39 crystals, but four of the five measured above 30 came out 18 to 110% too high. The inverse capacitance failed its check, and in trials on about 40 stacks a thicker film, a tighter relaxation or an electrode's finer k-mesh moved it by up to 0.8 m²/F, but for one that then fell into another structure.", "warnings": ["Some of these results are doubtful; see the notes after them."], "errors_from_the_lines_bend_and_any_leak_alone": {"permittivity": 0.8, "inverse_capacitance_m2_per_F": 0.1}, "static_permittivity": 28.5, "inverse_interface_capacitance_m2_per_F": -0.3, "added_oxide_thickness_A": -0.1, "notes_on_the_results": {"warnings": ["The gate stack's results may be inaccurate because the permittivity varies by 2.6% near the middle of the film. Use a thicker film of one material."]}}, "with_frozen_ions": {"method": "r²SCAN+rVV10, on 5×3 k-points with 0.15 eV of Gaussian smearing. A charged sheet over the film draws in 3×10¹² holes per cm², and the values come from a straight line through the potential's change in the film. The ions are frozen. Electrons were tried first, with frozen ions, and gave no value.", "program": "Our DFT code (PAW, 500 eV)", "known_error": "The permittivity was 5% too high on average, against 36 measured crystals. This inverse capacitance wasn't compared with measurements. A k-mesh twice as fine moved it by up to 0.3 m²/F on ten electrodes. VASP repeated it within 0.5 on five of the six stacks that had a value in both codes.", "errors_from_the_lines_bend_and_any_leak_alone": {"permittivity": 0.02, "inverse_capacitance_m2_per_F": 0.1}, "electronic_permittivity": 4.29, "inverse_interface_capacitance_m2_per_F": -3.5, "added_oxide_thickness_A": -1.2}, "bulk_crystal": {"method": "The dielectric response of the film's bulk crystal in r²SCAN+rVV10, along the film's normal, at 0 K and in a fixed cell", "program": "our DFT code", "known_error": "Against measurements, the electronic value was 5% too high on average (41 crystals). The static one was a median of 5% off (43), but up to 60% too high where a mode is soft, and over three times too high in rutile.", "warnings": ["Some of these results are doubtful; see the notes after them."], "pressure_at_this_lattice_GPa": -0.7, "static_permittivity": 29.0, "electronic_permittivity": 4.29, "notes_on_the_results": {"warnings": ["The static dielectric tensor may be off by 0.2% because a polar mode is soft. Rerun with .accuracy('high') and without any SCF tolerance, then compare the two tensors."]}}, "structure": {"about": "As relaxed above. The first 90 atoms are the film's.", "cell_in_the_plane_A": [[5.766, 0.0], [0.0, 7.999]], "symbols": "O O O Ca Zr Zr Ca O O O O O O Ca Zr Zr Ca O O O O O O Ca Zr Zr Ca O O O O O O Ca Zr Zr Ca O O O O O O Ca Zr Zr Ca O O O O O O Ca Zr Zr Ca O O O O O O Ca Zr Zr Ca O O O O O O Ca Zr Zr Ca O O O O O O Ca Zr Zr Ca O O O Nb Nb Nb Nb Nb Nb Nb Nb Nb Nb Nb Nb Nb Nb Nb Nb Nb Nb Nb Nb Nb Nb Nb Nb Nb Nb Nb Nb Nb Nb", "positions_A": "1.95 4.02 40.97; 1.95 0.14 40.97; 5.46 6.08 40.78; 3.05 2.08 40.25; 0.20 8.01 40.15; 0.20 4.15 40.15; 3.10 6.08 40.46; 5.43 2.08 40.18; 4.03 4.44 39.04; 4.03 7.73 39.04; 0.97 4.44 38.35; 0.97 7.72 38.35; 2.52 2.08 38.03; 5.37 6.08 37.43; 2.85 0.09 37.41; 2.85 4.08 37.41; 0.25 2.08 37.26; 3.04 6.08 36.81; 4.51 3.60 36.26; 4.51 0.57 36.25; 1.65 3.61 35.70; 1.65 0.56 35.70; 0.17 6.08 35.20; 3.12 2.08 34.68; -0.05 0.09 34.59; -0.05 4.08 34.59; 2.52 6.08 34.53; 5.46 2.08 33.98; 3.97 4.55 33.50; 3.97 7.62 33.50; 1.09 4.55 32.91; 1.09 7.62 32.91; 2.58 2.08 32.42; 5.40 6.08 31.90; 2.82 0.08 31.82; 2.82 4.09 31.82; 0.24 2.08 31.73; 3.06 6.08 31.21; 4.55 3.62 30.72; 4.55 0.55 30.72; 1.67 3.62 30.13; 1.67 0.54 30.13; 0.18 6.09 29.64; 3.12 2.09 29.12; -0.06 0.08 29.03; -0.06 4.09 29.04; 2.52 6.09 28.96; 5.46 2.09 28.44; 3.97 4.55 27.95; 3.97 7.62 27.94; 1.09 4.55 27.35; 1.09 7.63 27.35; 2.58 2.08 26.86; 5.40 6.09 26.33; 2.82 0.09 26.25; 2.82 4.09 26.26; 0.24 2.09 26.19; 3.06 6.08 25.65; 4.55 3.62 25.17; 4.55 0.55 25.16; 1.66 3.62 24.58; 1.67 0.55 24.57; 0.17 6.09 24.08; 3.12 2.10 23.56; -0.06 0.10 23.48; -0.06 4.08 23.48; 2.52 6.07 23.38; 5.46 2.09 22.86; 3.97 4.52 22.38; 3.97 7.64 22.37; 1.09 4.56 21.82; 1.08 7.61 21.79; 2.56 2.08 21.31; 5.40 6.06 20.82; 2.81 0.10 20.72; 2.80 4.08 20.69; 0.19 2.11 20.57; 3.07 6.09 20.16; 4.45 3.57 19.51; 4.46 0.60 19.48; 1.53 3.61 19.08; 1.60 0.54 19.02; 0.18 6.09 18.57; 3.06 2.11 18.13; -0.05 7.99 17.88; 5.67 4.16 17.80; 2.61 6.16 17.95; 5.15 2.21 16.85; 3.85 4.64 16.92; 3.95 7.66 16.69; 0.63 3.11 6.00; 5.44 4.45 8.22; 0.63 3.12 10.56; 5.42 4.46 12.87; 0.78 3.08 15.16; 1.59 5.78 6.00; 0.63 7.11 8.22; 1.58 5.78 10.55; 0.61 7.14 12.85; 1.36 5.76 15.03; 2.55 0.45 6.00; 1.59 1.78 8.22; 2.56 0.45 10.57; 1.60 1.81 12.88; 2.47 0.41 15.22; 3.52 3.11 6.00; 2.55 4.45 8.22; 3.53 3.12 10.57; 2.56 4.47 12.87; 3.57 3.19 15.27; 4.48 5.78 6.00; 3.52 7.11 8.22; 4.47 5.79 10.55; 3.49 7.14 12.87; 4.42 5.93 15.24; 5.44 0.45 6.00; 4.48 1.78 8.22; 5.44 0.45 10.57; 4.46 1.81 12.90; 5.37 0.59 15.18"}, "run_times": ["structure search with the learned potential PET-MAD and D3 (120 atoms): 174 s on 16 vCPUs (AMD EPYC).", "r²SCAN+rVV10 relaxation of the stack in our DFT code (120 atoms): 1,194 s on 16 vCPUs (AMD EPYC).", "r²SCAN+rVV10 gating of the stack with frozen ions in our DFT code, 2 runs (120 atoms): 693 to 826 s each on 16 vCPUs (AMD EPYC).", "r²SCAN+rVV10 gating of the stack with relaxed ions in our DFT code (120 atoms): 2,052 s on 32 vCPUs (AMD EPYC).", "r²SCAN+rVV10 dielectric response of the bulk crystal in our DFT code (20 atoms): 109 s on 16 vCPUs (AMD EPYC)."]}